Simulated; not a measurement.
{"formula": "Ba6PdPt2Au", "space_group": "R3", "property": "orbital make-up of the electronic states", "method": {"name": "r²SCAN, with Löwdin's projections of the states", "program": "our DFT code", "known_error": "In our tests on 61 crystals, our DFT code and VASP agreed within 0.05 eV on a centre and 1 point on a share nine times in ten, but another choice of orbitals often changes a share by 10 to 60% of itself, and typically moves a centre by 0.1 eV, or by 0.3 for an early metal's d and 0.7 for a metal's p."}, "notes": ["Our DFT code projects the states on free atoms' orbitals, made orthogonal by Löwdin's method, and our own script averages over energy, so counts and shares are approximate.", "A shell's centre is the mean energy of the middle 80% of its filled states, over all its element's atoms, and its marks are the means around their 10% and 90% points. Its count includes its share of the bonds, so a formally empty shell has one too.", "Energies are from the Fermi level, and states are counted down to −12 eV, or −17 for Ba 5p. A shell may have gaps between its marks, so its centre is a mean and needn't be a level. Weight in a distant band can pull a mark far out, and the centre too.", "Densities of states are of both spins, and are converged to about 5%, except beside narrow peaks and in dips. Those at the Fermi level are averaged over about 0.1 eV, so beside a steep edge they take in its tail.", "The rest of the states lies in shells that aren't named, such as most elements' outer s, or in no orbital, as between the atoms. Most metals' empty p shells aren't projected on, so their neighbours' counts and shares take in part of that weight.", "The empty d shell of Ba is projected on for the shares, and not for the counts.", "The d shell of Ba is wide enough to take in part of the neighbours' states, so its weight at the Fermi level can be too high.", "These states are calculated without spin–orbit coupling, which would split Au 5d, Ba 5p and Pt 5d."], "values": {"filled_shells": {"Ba 5p": {"electrons_per_atom": 6.0, "centre_eV": -14.08, "lower_mark_eV": -14.3, "upper_mark_eV": -13.9}, "Pd 4d": {"electrons_per_atom": 9.7, "centre_eV": -2.68, "lower_mark_eV": -3.0, "upper_mark_eV": -2.5}, "Pt 5d": {"electrons_per_atom": 9.5, "centre_eV": -2.74, "lower_mark_eV": -3.0, "upper_mark_eV": -2.4}, "Au 5d": {"electrons_per_atom": 9.9, "centre_eV": -4.66, "lower_mark_eV": -4.7, "upper_mark_eV": -4.6}}, "states_at_the_fermi_level_per_eV_per_atom": 0.65, "mean_states_per_eV_per_atom_in_ranges_from_the_fermi_level": {"−1.5 to 0 eV": 0.33, "−0.3 to 0 eV": 0.66, "0 to 0.3 eV": 0.5, "0 to 1.5 eV": 0.99}, "shares_at_the_fermi_level_percent": {"Ba 5d": 61, "Pt 5d": 2, "Pd 4d": 1, "the rest": 36}, "states_at_the_fermi_level_per_eV_per_atom_of_its_element": {"Ba 5d": 0.66, "Pd 4d": 0.061, "Pt 5d": 0.069, "Au 5d": 0.024}}, "structure": {"cell": {"a": 7.908, "c": 22.407}, "sites": [["Ba", "9b", 0.0052, 0.3486, 0], ["Ba", "9b", 0.0114, 0.6474, 0.5026], ["Pd", "3a", 0, 0, 0.9258], ["Pt", "3a", 0, 0, 0.2488], ["Pt", "3a", 0, 0, 0.7465], ["Au", "3a", 0, 0, 0.4272]], "relaxed_in": "r²SCAN", "starting_structure": "a calculated one from the Alexandria database"}, "ground_state": {"method": "r²SCAN", "program": "our DFT code", "energy_above_hull_meV_per_atom": 51, "magnetic_order": "none"}, "notes_on_the_results": {"notes": ["Within 1.5 eV of the Fermi level the density of states, per eV and atom and averaged over about 0.1 eV, is highest (1.73) at +1.15 eV. Unaveraged, it is under 0.002, as in a gap or a very light band, from about −1.52 to −0.87 eV."]}, "run_times": {"this_property": ["Our DFT code, r²SCAN single point with density of states, 2 runs (10 atoms, 6×6×6 k-mesh, 10×10×10 k-mesh for the density of states): 90 s to 1.8 min each on 16 vCPUs (AMD EPYC).", "Of these, the runs added for the analysis of the shells (methods run: r²SCAN) used 29 vCPU-minutes.", "Of these, the runs added for the analysis of the Fermi level (methods run: r²SCAN) used 24 vCPU-minutes.", "A calculation may also rest on runs that weren't added for it."]}}